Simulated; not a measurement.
{"formula": "Na2CoGaO4", "space_group": "R-3m", "property": "relaxed structure and formation energy", "method": {"name": "r²SCAN+U (U = 2.3 eV on Co)", "program": "dft", "known_error": "On oxides and halides with a U in our tests, it missed measured formation enthalpies by 0.03 eV per atom and volumes by 1% on average. Its competing phases and elements may have used any of our builds. Put on one zero, their energies agreed within 0.13 meV per atom in nine of ten, but about one magnetic run in fifty ended in another state."}, "notes": ["A learned potential took the relaxation's first steps, and DFT finished it. No distortion of lower symmetry was looked for, except any that an order of spins or orbitals brings, so the crystal may be unstable against one.", "The hull is built from a list of measured and predicted phases of these elements, in the same method. Most of those were relaxed by a learned potential and then loosely by DFT, which in a few left the potential's cell as it was.", "The energies of the metals with a U, and of O₂, F₂ and Cl₂, each have a shift that is fitted to measured formation enthalpies.", "A label such as O1 counts that element's sites, in the structure's order.", "The formation energy is relative to bcc Na, Co's fitted energy, α-Ga and O₂'s fitted energy.", "Our list of phases has no other structure of this formula, so none was compared.", "In a compound of low-spin Fe, Co or Ni without moments, the gap in r²SCAN+U can be too wide as well as too narrow."], "structure": {"cell": {"a": 2.93, "c": 31.448}, "sites": [["Na", "6c", 0, 0, 0.2518], ["Co", "3a", 0, 0, 0], ["Ga", "3b", 0, 0, 0.5], ["O", "6c", 0, 0, 0.1327], ["O", "6c", 0, 0, 0.3643]], "relaxed_in": "r²SCAN+U (U = 2.3 eV on Co)", "before_relaxation": {"source": "a calculated one, made by putting other elements into a structure from the Materials Project or the Crystallography Open Database and relaxing it with the learned potential PET-OMat", "space_group": "R-3m", "cell": {"a": 2.97, "c": 31.94}, "sites": [["Na", "6c", 0, 0, 0.2522], ["Co", "3a", 0, 0, 0], ["Ga", "3b", 0, 0, 0.5], ["O", "6c", 0, 0, 0.1326], ["O", "6c", 0, 0, 0.3638]]}}, "values": {"formation_energy_eV_per_atom": -1.819, "energy_above_hull_meV_per_atom": 14, "band_gap_eV": 2.91, "gap_is_direct": false, "least_direct_gap_eV": 3.04, "density_g_per_cm3": 5.09, "volume_Å3_per_atom": 9.74, "magnetic_order": "none", "dimensions_of_bonding": 3, "is_polar": false, "nearest_neighbours_Å": {"Co–O": 1.95, "Ga–O": 2.0, "Na–O": 2.32}, "neighbours": {"Na": "6 O (3 at 2.32 and 3 at 2.34 Å) [NaO₆ octahedron, angles 78 to 102°]", "Co": "6 O at 1.95 Å [CoO₆ octahedron, angles 83 to 97°]", "Ga": "6 O at 2.00 Å [GaO₆ octahedron, angles 86 to 94°]", "O1": "3 Ga at 2.00 Å and 3 Na at 2.34 Å", "O2": "3 Co at 1.95 Å and 3 Na at 2.32 Å"}, "shortest_distances_of_other_pairs_Å": {"Na–Na": 2.93, "Co–Co": 2.93, "Ga–Ga": 2.93, "Na–Co": 3.07, "Na–Ga": 3.17}, "lowest_mixture_of_other_formulas": [{"formula": "NaCoO2", "space_group": "R-3m", "share_of_atoms": 0.5, "formation_energy_eV_per_atom": -1.532, "structure_is_from": "the Materials Project"}, {"formula": "NaGaO2", "space_group": "Pna2_1", "share_of_atoms": 0.5, "formation_energy_eV_per_atom": -2.134, "structure_is_from": "the Materials Project"}], "energy_above_that_mixture_meV_per_atom": 14}, "notes_on_the_results": {"notes": ["Through its 6 O, Na shares edges with 6 Na, 3 Co and 3 Ga, and corners with 3 Co and 3 Ga. Through its 6 O, Co shares edges with 6 Na and 6 Co, and corners with 6 Na. Through its 6 O, Ga shares edges with 6 Na and 6 Ga, and corners with 6 Na.", "This is the lowest state found from four collinear starts. With the two compared states relaxed and with the full k-points, this state lies 457 meV per Co below parallel spins.", "Occupations of the d shells' natural orbitals, out of 1 for each spin, with U = 2.3 eV on Co: Co, 0.99 × 3, 0.33 × 2 in both spins.", "A run that starts from free atoms' orbitals, with high parallel spins, ends instead in another insulating state with moments of 3.0 μB. That lies 95 meV per atom above the lowest state that a search of the orbitals finds, with both on a starting guess that a learned potential had relaxed and DFT hadn't.", "The band gap is indirect, from a point near k = (0, 0.13, 1.33) to a point near k = (0, 0.27, 0.67). The least direct gap lies at a point near k = (0, 0.22, 0.94). Here k is in the reciprocal axes of the conventional cell."]}, "run_times": {"relaxation_and_ground_state": ["r²SCAN+U single point, 8 runs: from 5 s (8 atoms, 128 k-points, spin-polarised) to 27 s (16 atoms, 100 k-points, spin-polarised, light settings) on 4 vCPUs, summing to 87 s.", "r²SCAN+U search for the lowest filling of the orbitals, 2 runs (8 atoms, spin-polarised, light settings): 2.0 min (25 k-points) and 2.9 min (49 k-points) on 4 vCPUs (Intel Xeon 6975P-C).", "r²SCAN+U relaxation, 2 runs (8 atoms): 6 s (128 k-points, 6 steps) and 8 s (121 k-points, spin-polarised, 7 steps) on 4 vCPUs (AMD EPYC).", "r²SCAN+U single point (8 atoms, 121 k-points, spin-polarised): 10 s on 4 vCPUs (AMD EPYC 9R45).", "r²SCAN+U single point with band energies, 2 runs (8 atoms, 675 k-points): 6 s (bands at 33 k-points) and 11 s (bands at 90 k-points) on 4 vCPUs (Intel Xeon).", "Together these used 28 vCPU-minutes."]}}